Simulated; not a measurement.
{"formula": "LaMg4In15", "space_group": "P4/mmm", "property": "plasma frequency and Fermi velocity", "method": {"name": "r²SCAN", "program": "The DFT code and BoltzTraP2 26.3.1", "known_error": "In our tests on 28 metals, its plasma frequencies missed the measured ones by 13% in the median and were mostly too high, most of all in the magnets Fe and FeSn, at 1.7 and 2.6 times the measured."}, "notes": ["BoltzTraP2 interpolated the bands from 1965 irreducible k-points. The sums over the Fermi surface are at 300 K, without spin–orbit coupling. The plasma frequency is Drude's, unscreened. All electrons are taken to have one mean free path λ, which isn't calculated. Correlations that make electrons heavier are left out."], "values": {"plasma_frequency_eV": 5.86, "rms_fermi_velocity_1e5_m_per_s": 8.63, "resistivity_times_mean_free_path_1e-16_ohm_m2": 13.2, "lowest_plasma_frequency_eV": 4.8, "highest_plasma_frequency_eV": 6.32, "resistivity_times_mean_free_path_along_best_axis_1e-16_ohm_m2": 11.6, "resistivity_times_mean_free_path_along_worst_axis_1e-16_ohm_m2": 18.1}, "structure": {"cell": {"a": 4.62, "c": 23.276}, "sites": [["La", "1a", 0, 0, 0], ["Mg", "2g", 0, 0, 0.2028], ["Mg", "2g", 0, 0, 0.4022], ["In", "1c", 0.5, 0.5, 0], ["In", "2e", 0, 0.5, 0.5], ["In", "2h", 0.5, 0.5, 0.2048], ["In", "2h", 0.5, 0.5, 0.4022], ["In", "4i", 0, 0.5, 0.108], ["In", "4i", 0, 0.5, 0.3029]], "relaxed_in": "r²SCAN", "starting_structure": "a calculated one from the Alexandria database"}, "ground_state": {"method": "r²SCAN", "program": "dft", "energy_above_hull_meV_per_atom": 29, "magnetic_order": "none"}, "notes_on_the_results": {"notes": ["The plasma frequency is 6.32 eV in the ab plane and 4.80 along c, with a root mean square of 5.86. On their own k-mesh, these sums have 0.44 states per eV and atom at the Fermi level.", "The resistivity times λ is 11.6 × 10⁻¹⁶ Ω m² in the ab plane and 18.1 along c, with a harmonic mean of 13.2."]}, "run_times": {"this_property": ["r²SCAN single point with band energies, 12 runs (20 atoms, 98 k-points): from 10 s (bands at 28 k-points) to 1.8 min (bands at 983 k-points) on 16 vCPUs, summing to 13 min.", "BoltzTraP2, band interpolation and Boltzmann transport, 6 runs (20 atoms): from 7 s (13 bands, 28 irreducible k-points) to 32 s (15 bands, 1,965 irreducible k-points) on 4 vCPUs (Intel Xeon), summing to 79 s.", "Together these used 3.6 vCPU-hours."]}}